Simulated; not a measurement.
{"formula": "CdV2O2F8", "space_group": "P-1", "property": "relaxed structure and formation energy", "method": {"name": "r²SCAN+rVV10", "program": "dft", "known_error": "On layered crystals in our tests, it missed measured formation enthalpies by 0.08 eV per atom and volumes by 1.9% on average; but in 131 F-rich crystals, r²SCAN+rVV10, mostly without a U, made every volume smaller than the measured one, by 6% on average. Its competing phases and elements may have used any of our builds. Put on one zero, their energies agreed within 0.13 meV per atom in nine of ten, but about one magnetic run in fifty ended in another state."}, "notes": ["The hull is built from a list of measured and predicted phases of these elements, in the same method. Most of those were relaxed by a learned potential and then loosely by DFT, which in a few left the potential's cell as it was.", "In our tests the cohesive energies of 22 transition metals missed by 0.4 eV per atom on average, and a compound carries its elements' errors in proportion.", "A label such as F1 counts that element's sites, in the structure's order.", "The formation energy is relative to hcp Cd, bcc V, O₂ molecules and F₂ molecules.", "In our tests on thirteen oxides of pentavalent V, the gap in r²SCAN was from 13% narrower than the measured one to 30% wider, and more often wider."], "caution": "Some of these results are doubtful; see the notes after them.", "values": {"formation_energy_eV_per_atom": -2.83, "energy_above_hull_meV_per_atom": 0, "cohesive_energy_eV_per_atom": 4.68, "band_gap_eV": 3.64, "gap_is_direct": true, "least_direct_gap_eV": 3.64, "density_g_per_cm3": 4.06, "volume_Å3_per_atom": 12.52, "magnetic_order": "none", "dimensions_of_bonding": 2, "is_polar": false, "nearest_neighbours_Å": {"V–O": 1.55, "V–F": 1.81, "Cd–F": 2.23}, "neighbours": {"Cd": "8 F (6 at 2.23 to 2.32 and 2 at 2.60 Å) [CdF₈ cube]", "V": "1 O at 1.55 Å and 5 F (4 at 1.81 to 1.85 and 1 at 2.39 Å)", "O": "1 V at 1.55 Å", "F1, F2 and F3": "1 V at 1.81 to 1.84 Å and 1 Cd at 2.23 to 2.32 Å (V–F–Cd 120 to 144°)", "F4": "2 V at 1.85 and 2.39 Å and 1 Cd at 2.60 Å"}, "shortest_distances_of_other_pairs_Å": {"V–V": 3.39, "Cd–V": 3.58}, "lowest_mixture_of_other_formulas": [{"formula": "VOF3", "space_group": "P-1", "share_of_atoms": 0.769, "formation_energy_eV_per_atom": -2.891, "structure_is_from": "our own calculations"}, {"formula": "CdF2", "space_group": "Fm-3m", "share_of_atoms": 0.231, "formation_energy_eV_per_atom": -2.529, "structure_is_from": "the Materials Project"}], "energy_above_that_mixture_meV_per_atom": -23}, "structure": {"cell": {"a": 5.143, "b": 4.84, "c": 7.086, "alpha": 74.17, "beta": 73.78, "gamma": 87.96}, "sites": [["Cd", "1a", 0, 0, 0], ["V", "2i", 0.3457, 0.3504, 0.2512], ["O", "2i", 0.2833, 0.3735, 0.4731], ["F", "2i", 0.0728, 0.5539, 0.1644], ["F", "2i", 0.1528, 0.0329, 0.2719], ["F", "2i", 0.3526, 0.8575, 0.7725], ["F", "2i", 0.4328, 0.3282, 0.9059]], "relaxed_in": "r²SCAN+rVV10", "before_relaxation": {"source": "a guess, made by putting other elements into another crystal's structure, and relaxing or resizing it with learned potentials", "space_group": "P-1", "cell": {"a": 5.577, "b": 5.656, "c": 7.839, "alpha": 72.15, "beta": 74, "gamma": 76.47}, "sites": [["Cd", "1a", 0, 0, 0], ["V", "2i", 0.3441, 0.3389, 0.2117], ["O", "2i", 0.2963, 0.2895, 0.4264], ["F", "2i", 0.0869, 0.603, 0.1601], ["F", "2i", 0.1497, 0.1374, 0.1836], ["F", "2i", 0.3843, 0.9096, 0.8316], ["F", "2i", 0.4384, 0.4348, 0.8786]]}}, "notes_on_the_results": {"notes": ["DFT reaches this structure both by itself and after a learned potential has taken the relaxation's first steps. No distortion of lower symmetry was looked for, except any that an order of spins or orbitals brings, so the crystal may be unstable against one.", "The crystal's relaxation moved far from the starting structure.", "Through its 8 F, Cd shares edges with 2 V, and corners with 6 V. Through its 1 O and 5 F, V shares edges with 1 Cd and 1 V, and corners with 3 Cd.", "The strongest bonds, judged by their lengths, form layers, and the shortest contact between those is O–O at 2.74 Å.", "No moments survive from a start with parallel spins.", "The band gap is direct, at the zone-boundary point k = (0, 0.5, 0). The conduction bands are as low at a point near k = (0.08, 0.42, −0.07), to within 0.01 eV. Here k is in the reciprocal axes of the conventional cell."]}, "run_times": {"relaxation_and_ground_state": ["The learned potential PET-OMat, first guess at the structure, which DFT may not use (13 atoms): 12 s on 4 vCPUs (AMD EPYC).", "r²SCAN+rVV10 single point, 2 runs (13 atoms, 48 k-points, spin-polarised): 5 to 11 s each on 16 vCPUs.", "r²SCAN+rVV10 relaxation, 5 runs (13 atoms): from 4 s (72 k-points, 2 steps) to 24 s (280 k-points, 2 steps) on 16 vCPUs, summing to 72 s.", "r²SCAN+rVV10 single point with band energies, 2 runs (13 atoms, 72 k-points): 4 s (bands at 53 k-points) and 16 s (bands at 215 k-points) on 16 vCPUs.", "Together these used 30 vCPU-minutes."]}}